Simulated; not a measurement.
{"formula": "KNiMnS3", "space_group": "P2_1/m", "property": "band gap", "method": {"name": "HSE06, without phonons or spin–orbit coupling", "program": "dft", "known_error": "In our tests HSE06 left no gap in two magnets that are measured to have one of about 1 eV or more."}, "notes": ["The calculation keeps the crystal's symmetry, so it could miss a gap that needs orbitals or charges to order, or atoms to pair.", "The remaining notes are on the crystal's structure and ground state.", "Without a U, r²SCAN can turn an insulating sulfide or selenide with moments into a metal, as r²SCAN did GaV₄S₈ in our tests, though most such metals had no gap in HSE06 either.", "r²SCAN can give a metal moments that are too large, or that the real one lacks, and can choose the wrong order."], "values": {"band_gap_eV": 0.0}, "structure": {"cell": {"a": 8.368, "b": 3.538, "c": 9.186, "beta": 107.25}, "sites": [["K", "2e", 0.1949, 0.25, 0.227], ["Ni", "2e", 0.0803, 0.25, 0.5931], ["Mn", "2e", 0.6493, 0.25, 0.1332], ["S", "2e", 0.1523, 0.25, 0.8491], ["S", "2e", 0.5294, 0.25, 0.8435], ["S", "2e", 0.8011, 0.25, 0.4765]], "relaxed_in": "r²SCAN", "starting_structure": "a calculated one from the Alexandria database"}, "ground_state": {"method": "r²SCAN", "program": "dft", "energy_above_hull_meV_per_atom": 64, "band_gap_eV": 0.0, "magnetic_order": "antiferromagnetic"}, "run_times": {"this_property": ["HSE06 single point with band energies, 2 runs (24 atoms, 36 k-points, bands at 8 k-points, spin-polarised): 1.7 to 2.1 min each on 32 vCPUs (Intel Xeon).", "PBEsol+U single point, 2 runs (24 atoms, 8 k-points, spin-polarised): 20 to 27 s each on 4 vCPUs (Intel Xeon).", "PBEsol+U search for the lowest filling of the orbitals (24 atoms, 8 k-points, spin-polarised, light settings): 37 s on 4 vCPUs (Intel Xeon).", "Together these used 2.1 vCPU-hours."]}}